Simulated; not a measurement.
{"formula": "TiFe2Pd9", "space_group": "P4/mmm", "property": "orbital make-up of the electronic states", "method": {"name": "r²SCAN, with Löwdin's projections of the states", "program": "our DFT code", "known_error": "In our tests on 61 crystals, our DFT code and VASP agreed within 0.05 eV on a centre and 1 point on a share nine times in ten, but another choice of orbitals often changes a share by 10 to 60% of itself, and typically moves a centre by 0.1 eV, or by 0.3 for an early metal's d and 0.7 for a metal's p."}, "notes": ["Our DFT code projects the states on free atoms' orbitals, made orthogonal by Löwdin's method, and our own script averages over energy, so counts and shares are approximate.", "A shell's centre is the mean energy of the middle 80% of its filled states, over all its element's atoms, and its marks are the means around their 10% and 90% points. Its count includes its share of the bonds, so a formally empty shell has one too.", "Energies are from the Fermi level, and states are counted down to −12 eV, or −17 for Ti 3d. A shell may have gaps between its marks, so its centre is a mean and needn't be a level. Weight in a distant band can pull a mark far out, and the centre too.", "Densities of states are of both spins, and are converged to about 5%, except beside narrow peaks and in dips. Those at the Fermi level are averaged over about 0.1 eV, so beside a steep edge they take in its tail.", "The rest of the states lies in shells that aren't named, such as most elements' outer s, or in no orbital, as between the atoms. Most metals' empty p shells aren't projected on, so their neighbours' counts and shares take in part of that weight.", "The remaining notes are on the crystal's structure and ground state.", "r²SCAN puts the magnetic metals Cr, Fe and Co too low in energy beside many of their compounds, so one that has been made can seem unstable, most of all where that element is among its competing phases.", "r²SCAN can give a metal moments that are too large, or that the real one lacks, and can choose the wrong order."], "structure": {"cell": {"a": 3.872, "c": 11.632}, "sites": [["Ti", "1a", 0, 0, 0], ["Fe", "2g", 0, 0, 0.3362], ["Pd", "1c", 0.5, 0.5, 0], ["Pd", "2e", 0, 0.5, 0.5], ["Pd", "2h", 0.5, 0.5, 0.3332], ["Pd", "4i", 0, 0.5, 0.1668]], "relaxed_in": "r²SCAN", "starting_structure": "a calculated one from the Alexandria database"}, "values": {"filled_shells": {"Ti 3d": {"electrons_per_atom": 2.7, "centre_eV": -2.59, "lower_mark_eV": -5.0, "upper_mark_eV": -0.5}, "Fe 3d": {"electrons_per_atom": 6.3, "centre_eV": -4.19, "lower_mark_eV": -5.6, "upper_mark_eV": -1.4}, "Pd 4d": {"electrons_per_atom": 9.3, "centre_eV": -3.02, "lower_mark_eV": -5.0, "upper_mark_eV": -1.0}}, "states_at_the_fermi_level_per_eV_per_atom": 0.41, "mean_states_per_eV_per_atom_in_ranges_from_the_fermi_level": {"−1.5 to 0 eV": 0.98, "−0.3 to 0 eV": 0.7, "0 to 0.3 eV": 0.41, "0 to 1.5 eV": 0.92}, "shares_at_the_fermi_level_percent": {"Pd 4d": 57, "Fe 3d": 13, "Ti 3d": 9, "the rest": 20}, "states_at_the_fermi_level_per_eV_per_atom_of_its_element": {"Ti 3d": 0.47, "Fe 3d": 0.33, "Pd 4d": 0.31}}, "ground_state": {"method": "r²SCAN", "program": "our DFT code", "energy_above_hull_meV_per_atom": 7, "magnetic_order": "ferromagnetic"}, "notes_on_the_results": {"notes": ["Within 1.5 eV of the Fermi level the density of states, per eV and atom and averaged over about 0.1 eV, is highest (1.47) at the lower end of that range. Within 1.5 eV of the Fermi level it is lowest (0.38) at +0.10 eV."]}, "run_times": {"this_property": ["Our DFT code, r²SCAN single point with density of states (12 atoms, 243 k-points, 1,734-point k-mesh for the density of states, spin-polarised): 43 s on 16 vCPUs (AMD EPYC)."]}}